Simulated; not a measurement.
{"material": "amorphous Al₀.₇Zr₀.₃O₁.₆₅ on GaN", "family": "amorphous insulators on GaN and silicon carbide", "design": {"channel": "GaN", "host": "Al", "guest": "Zr", "share": 0.3, "nitrogen": 0}, "what": "one cell of amorphous Al₀.₇Zr₀.₃O₁.₆₅", "formula": "Al30Zr13O71", "method": "Quenched from the melt with the learned potential PET-MAD, which also gave the vibrations, and relaxed with its cell in r²SCAN (our DFT code). The gap with vibrations is from one snapshot, so its difference from the gap at rest is noisy. A gap is at Γ. It passes over one filled level for every 20 anions, and up to as many empty ones that are spread over fewer than ten atoms. The optical permittivity is from r²SCAN in VASP.", "check_against_measurements": {"summary": "Barriers for holes were compared with 18 photoemission values from three groups, mostly of simple oxides on GaN. A change of insulator within one group's values was 0.63 eV off, against 1.03 eV for predicting no change, but among the metal oxides alone it was hardly better than predicting no change. Barriers for electrons failed the same check (1.6 eV off, no better than no change), and oxynitrides, the interface's own dipole and the other properties are unchecked.", "properties": {"barrier for holes": {"bar": "missed, with an error in a change of 0.63 eV, where 0.5 was allowed and predicting no change gives 1.03", "least_change_taken_as_resolved": "0.65 eV"}}, "failed": {"barrier for electrons": "an error in a change of 1.63 eV, against a bar of 0.50 and 1.60 for predicting no change"}}, "caveats": ["The hybrid's gaps of these glasses can miss those of real films by about 2 eV either way. Silica's is 9.9 eV against a measured 8.9 (Afanas'ev and Stesmans, 2000), and MgO's barriers on GaN are 2.3 eV for holes and 0.1 for electrons, against a measured 1.2 and 2.8 (Supardan and colleagues, 2019)."], "caution": "Some of these results are doubtful; see the notes after them.", "quench_ps": 14.4, "partly_crystallised": false, "density_g_cm3": 3.735, "optical_permittivity_zz": 3.195, "gap_ev": {"r2scan": 4.727, "hse06": 5.855, "dielectric_dependent_pbe0": 7.232, "dielectric_dependent_pbe0_with_vibrations": 6.887}, "cations": {"Al": {"anions_around": 4.567, "median_bond_angstrom": 1.813}, "Zr": {"anions_around": 6.308, "median_bond_angstrom": 2.127}}, "largest_force_left_ev_angstrom": 0.066, "structure_from_learned_potential": {"lattice_angstrom": [[11.189, 0.0, 0.0], [0.0, 11.189, 0.0], [0.0, 0.0, 11.189]], "sites_fractional": [["Zr", 0.6611, 0.0586, 0.4927], ["Al", 0.2815, 0.1652, 0.7256], ["Al", 0.9156, 0.9045, 0.8171], ["Al", 0.8951, 0.9267, 0.5444], ["Al", 0.8914, 0.6007, 0.3434], ["O", 0.6579, 0.7348, 0.1084], ["O", 0.2924, 0.9819, 0.9782], ["O", 0.7368, 0.8931, 0.5681], ["Al", 0.0669, 0.1965, 0.2225], ["O", 0.0724, 0.8609, 0.8431], ["O", 0.2688, 0.3267, 0.3729], ["O", 0.6957, 0.1002, 0.3124], ["Al", 0.6218, 0.6341, 0.9975], ["O", 0.9339, 0.0396, 0.9056], ["O", 0.9569, 0.77, 0.5436], ["O", 0.8083, 0.1844, 0.0736], ["O", 0.724, 0.5187, 0.0374], ["O", 0.4732, 0.5788, 0.998], ["O", 0.0692, 0.1607, 0.5642], ["Al", 0.6007, 0.6989, 0.2691], ["O", 0.2052, 0.8249, 0.6182], ["Al", 0.7905, 0.0626, 0.9627], ["Al", 0.6827, 0.471, 0.6954], ["Al", 0.8037, 0.0864, 0.1987], ["O", 0.0207, 0.8881, 0.0708], ["O", 0.2283, 0.646, 0.4433], ["Zr", 0.1226, 0.7912, 0.4513], ["O", 0.3651, 0.9504, 0.2313], ["O", 0.9326, 0.3876, 0.9857], ["Al", 0.0162, 0.1188, 0.7053], ["O", 0.5141, 0.9482, 0.4886], ["Zr", 0.0808, 0.7587, 0.1587], ["Al", 0.7523, 0.2471, 0.7302], ["O", 0.1603, 0.1236, 0.3371], ["O", 0.2986, 0.232, 0.579], ["O", 0.3305, 0.7918, 0.8143], ["O", 0.2604, 0.75, 0.084], ["Zr", 0.575, 0.2325, 0.2593], ["O", 0.7472, 0.3872, 0.8209], ["Zr", 0.9146, 0.6424, 0.6579], ["O", 0.9168, 0.2419, 0.7387], ["Al", 0.9896, 0.1077, 0.4233], ["O", 0.7375, 0.9471, 0.8439], ["Al", 0.1741, 0.7753, 0.7633], ["Al", 0.1567, 0.4951, 0.6955], ["O", 0.7469, 0.9761, 0.0934], ["O", 0.5267, 0.1217, 0.1308], ["O", 0.4562, 0.4443, 0.4797], ["O", 0.0023, 0.7033, 0.3141], ["Al", 0.454, 0.8775, 0.3553], ["Al", 0.3499, 0.8823, 0.0891], ["O", 0.4317, 0.3313, 0.208], ["O", 0.3406, 0.0192, 0.7265], ["O", 0.5182, 0.2032, 0.431], ["O", 0.6556, 0.133, 0.6625], ["O", 0.3053, 0.5467, 0.6719], ["Al", 0.2493, 0.3684, 0.9045], ["Zr", 0.6706, 0.7882, 0.7172], ["O", 0.5346, 0.9152, 0.7444], ["O", 0.0931, 0.6392, 0.7297], ["O", 0.9406, 0.1088, 0.2653], ["O", 0.1566, 0.863, 0.2795], ["O", 0.5844, 0.866, 0.2631], ["O", 0.9382, 0.4704, 0.709], ["O", 0.1111, 0.1306, 0.0897], ["Zr", 0.4351, 0.2083, 0.0034], ["O", 0.474, 0.7166, 0.6324], ["O", 0.1412, 0.125, 0.7989], ["Al", 0.6174, 0.8869, 0.1094], ["Al", 0.9617, 0.3736, 0.8309], ["Al", 0.6196, 0.0493, 0.7951], ["O", 0.9417, 0.9833, 0.6838], ["O", 0.8925, 0.5, 0.2174], ["O", 0.4883, 0.8777, 0.0138], ["O", 0.5453, 0.3484, 0.0077], ["O", 0.5348, 0.4829, 0.7384], ["O", 0.3148, 0.5114, 0.1654], ["Al", 0.0048, 0.4531, 0.1153], ["Zr", 0.931, 0.3674, 0.544], ["Al", 0.2377, 0.989, 0.3203], ["Zr", 0.4298, 0.6029, 0.8037], ["O", 0.9084, 0.5327, 0.4841], ["O", 0.3041, 0.9112, 0.4426], ["O", 0.5669, 0.5478, 0.2146], ["Zr", 0.7326, 0.3363, 0.0005], ["O", 0.7001, 0.35, 0.202], ["O", 0.73, 0.6157, 0.6515], ["O", 0.094, 0.5822, 0.0794], ["O", 0.2808, 0.3079, 0.0468], ["O", 0.8439, 0.083, 0.4942], ["O", 0.4716, 0.7159, 0.3744], ["Al", 0.1631, 0.2708, 0.4843], ["Al", 0.2543, 0.5948, 0.0489], ["Al", 0.4107, 0.9395, 0.8673], ["Zr", 0.3829, 0.885, 0.616], ["O", 0.4958, 0.0807, 0.8883], ["O", 0.343, 0.2646, 0.8324], ["O", 0.103, 0.3513, 0.191], ["O", 0.1141, 0.4014, 0.5726], ["O", 0.1208, 0.3877, 0.8169], ["O", 0.8508, 0.7649, 0.7762], ["O", 0.7115, 0.1731, 0.8732], ["Al", 0.7259, 0.5089, 0.2016], ["Al", 0.4675, 0.4701, 0.1207], ["O", 0.7485, 0.3524, 0.602], ["O", 0.7405, 0.6323, 0.3156], ["Al", 0.2682, 0.365, 0.212], ["Zr", 0.3883, 0.6009, 0.5031], ["Al", 0.3983, 0.3012, 0.4713], ["Zr", 0.1082, 0.0159, 0.9645], ["O", 0.2794, 0.5262, 0.9083], ["O", 0.0208, 0.9531, 0.4469], ["O", 0.6032, 0.6924, 0.8529], ["O", 0.0038, 0.2798, 0.4019]]}, "structure_after_r2scan": {"lattice_angstrom": [[11.165, 0.009, -0.02], [0.009, 11.17, -0.022], [-0.02, -0.022, 11.164]], "sites_fractional": [["Zr", 0.6613, 0.0582, 0.4923], ["Al", 0.2805, 0.1654, 0.7251], ["Al", 0.9162, 0.9042, 0.8183], ["Al", 0.8954, 0.9258, 0.5452], ["Al", 0.8919, 0.6003, 0.3438], ["O", 0.6601, 0.7357, 0.1087], ["O", 0.2928, 0.9818, 0.977], ["O", 0.7369, 0.8924, 0.5673], ["Al", 0.0679, 0.1963, 0.2259], ["O", 0.0739, 0.862, 0.8428], ["O", 0.2684, 0.328, 0.3727], ["O", 0.6965, 0.1, 0.3126], ["Al", 0.6229, 0.6348, 0.9974], ["O", 0.9343, 0.0413, 0.9067], ["O", 0.9573, 0.7694, 0.5446], ["O", 0.8078, 0.1843, 0.0751], ["O", 0.7247, 0.5186, 0.0373], ["O", 0.475, 0.5779, 0.9972], ["O", 0.0684, 0.1621, 0.5664], ["Al", 0.6009, 0.6995, 0.2695], ["O", 0.2066, 0.8233, 0.6174], ["Al", 0.79, 0.0626, 0.9631], ["Al", 0.6795, 0.4707, 0.6926], ["Al", 0.8047, 0.0856, 0.1994], ["O", 0.0189, 0.8878, 0.069], ["O", 0.2281, 0.6448, 0.4409], ["Zr", 0.1222, 0.7902, 0.45], ["O", 0.3639, 0.951, 0.2308], ["O", 0.9331, 0.3867, 0.9841], ["Al", 0.0152, 0.1192, 0.7068], ["O", 0.514, 0.9484, 0.4885], ["Zr", 0.0783, 0.7585, 0.1576], ["Al", 0.7504, 0.248, 0.7305], ["O", 0.1603, 0.1247, 0.3434], ["O", 0.2982, 0.2328, 0.5788], ["O", 0.3314, 0.7914, 0.8143], ["O", 0.2591, 0.7508, 0.0835], ["Zr", 0.576, 0.2329, 0.2598], ["O", 0.7401, 0.3875, 0.82], ["Zr", 0.9141, 0.6415, 0.658], ["O", 0.9156, 0.2421, 0.7403], ["Al", 0.99, 0.107, 0.4254], ["O", 0.7374, 0.9476, 0.8445], ["Al", 0.1748, 0.7751, 0.7625], ["Al", 0.1583, 0.4961, 0.6932], ["O", 0.7476, 0.9754, 0.0938], ["O", 0.5265, 0.1208, 0.1309], ["O", 0.4575, 0.4444, 0.4805], ["O", 0.0015, 0.704, 0.3144], ["Al", 0.4531, 0.8781, 0.3548], ["Al", 0.3494, 0.8824, 0.0885], ["O", 0.432, 0.3319, 0.2098], ["O", 0.3395, 0.0193, 0.7257], ["O", 0.5176, 0.2031, 0.4305], ["O", 0.6547, 0.1333, 0.6625], ["O", 0.3055, 0.5483, 0.6705], ["Al", 0.2518, 0.3696, 0.903], ["Zr", 0.6702, 0.7877, 0.7161], ["O", 0.5345, 0.915, 0.7441], ["O", 0.093, 0.6391, 0.7293], ["O", 0.9418, 0.1072, 0.2665], ["O", 0.1547, 0.8638, 0.2782], ["O", 0.5846, 0.8669, 0.2638], ["O", 0.9357, 0.4694, 0.7104], ["O", 0.119, 0.1244, 0.0979], ["Zr", 0.4341, 0.2067, 0.0035], ["O", 0.4746, 0.7174, 0.6314], ["O", 0.1408, 0.1265, 0.8008], ["Al", 0.6174, 0.8874, 0.11], ["Al", 0.9658, 0.3727, 0.8304], ["Al", 0.6193, 0.0495, 0.7949], ["O", 0.9413, 0.9834, 0.6852], ["O", 0.8934, 0.5002, 0.2171], ["O", 0.4881, 0.8766, 0.0141], ["O", 0.5446, 0.3471, 0.0097], ["O", 0.532, 0.4836, 0.7361], ["O", 0.3153, 0.5121, 0.1646], ["Al", 0.005, 0.4526, 0.1147], ["Zr", 0.9301, 0.3666, 0.5438], ["Al", 0.2365, 0.9895, 0.3201], ["Zr", 0.4301, 0.6047, 0.8044], ["O", 0.9082, 0.5321, 0.4845], ["O", 0.3041, 0.9103, 0.4414], ["O", 0.5673, 0.5487, 0.2138], ["Zr", 0.7327, 0.3364, 0.9996], ["O", 0.7008, 0.3507, 0.2031], ["O", 0.7287, 0.6149, 0.6508], ["O", 0.0939, 0.581, 0.0781], ["O", 0.2811, 0.3091, 0.0455], ["O", 0.844, 0.083, 0.4957], ["O", 0.4713, 0.7162, 0.3733], ["Al", 0.1625, 0.2705, 0.4833], ["Al", 0.2539, 0.5957, 0.0488], ["Al", 0.4108, 0.9392, 0.8667], ["Zr", 0.3831, 0.8853, 0.6149], ["O", 0.4959, 0.0799, 0.8882], ["O", 0.3441, 0.2641, 0.8316], ["O", 0.1029, 0.3503, 0.1902], ["O", 0.1131, 0.4025, 0.5714], ["O", 0.1234, 0.388, 0.8141], ["O", 0.8508, 0.7652, 0.7759], ["O", 0.7111, 0.1734, 0.8741], ["Al", 0.7262, 0.509, 0.2019], ["Al", 0.4682, 0.4695, 0.1203], ["O", 0.7472, 0.3517, 0.6004], ["O", 0.7409, 0.6323, 0.317], ["Al", 0.2686, 0.3659, 0.212], ["Zr", 0.3888, 0.6011, 0.5023], ["Al", 0.398, 0.3016, 0.4709], ["Zr", 0.1084, 0.0163, 0.9657], ["O", 0.2796, 0.5275, 0.9076], ["O", 0.0216, 0.9529, 0.4492], ["O", 0.6037, 0.6934, 0.8529], ["O", 0.0034, 0.2797, 0.4011]]}, "notes_on_the_results": {"known_limit": "Against 12 measured cases on GaN and SiC, ten of this method's conduction edges were within about 0.8 eV, as often high as low. MgO's was about 3 eV too low, and that of an oxide of Al and Ti 1.5 eV too high. So a change in the barrier for electrons between insulators was no better than predicting none. "}, "run_times": ["r²SCAN and HSE06 on the channel's crystal in our DFT code (4 atoms): 11 s on 16 vCPUs (Intel Xeon).", "melt, quench and vibrations of the glass with PET-MAD, 6 runs (114 atoms): 2,028 to 2,134 s each on 4 vCPUs (AMD EPYC).", "r²SCAN relaxation of the glass in our DFT code, 6 runs (114 atoms): 77 to 222 s each on 16 vCPUs (AMD EPYC, Intel Xeon).", "levels of the glass in our DFT code, once with HSE06 and twice with dielectric-dependent PBE0, 6 runs (114 atoms): 200 to 488 s each on 16 vCPUs (AMD EPYC, Intel Xeon).", "melt and quench of the insulator on the channel with PET-MAD, 10 runs (299 atoms): 721 to 2,574 s each on 16 vCPUs (AMD EPYC, Intel Xeon).", "r²SCAN relaxation of the stack in our DFT code, 10 runs (389 atoms): 317 to 561 s each on 16 vCPUs (AMD EPYC, Intel Xeon)."]}